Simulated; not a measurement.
{"material": "amorphous Hf₉₀Ba₁₀ oxide", "family": "amorphous high-κ oxides", "design": {"base": "Hf", "second": "Ba", "second_percent": 10, "third": null, "third_percent": 0, "fourth": null, "fourth_percent": 0, "nitrogen": 0}, "nominal_atomic_percent": {"Ba": 3.45, "Hf": 31.03, "O": 65.52}, "method": "One cell of this glass, which learned potentials quenched from the melt and DFT then relaxed. One cell's values scatter about the glass's. Springs kept the hot anions from pairing. So fast a quench leaves more disorder than a real glass has, and the composition may really crystallise or unmix. VASP then calculated the cells in r²SCAN+rVV10 at one k-point, without spin. A cell counts as relaxed if no force is over 0.15 eV/Å. A learned potential proposes how the ions follow a strain or a field, and directions in which it slides are pinned. That can leave one cell's modulus a fifth too high. The moduli are Voigt's averages, an upper bound. Neighbours are counted within 1.32 times the cation's usual distance to its three nearest anions, and their means are over the cations. The mean bond length averages each kind of bond's median. The formation energy is from the elements' crystals and molecules, whose runs had their own cutoff and k-meshes, with no correction. The electrons' responses are plain r²SCAN's. The spectrum is of independent electrons on a finer mesh, with the empty bands raised by HSE06's shift. Tauc's line is fitted where α is 30,000 to 200,000 per cm, and no gap is given where it ends well below the cells' lowest transitions. The index is at 633 nm, from ε∞ in a finite field, with that spectrum's dispersion.", "check_against_measurements": {"summary": "Against measurements on dense films and bulk glasses of oxides and oxynitrides, this method's mean error, and its root-mean-square error in a change, were: density 1% low and 5% (45 cases); Young's modulus 18% low and 21% (29 cases); index 1% high and 3% (34 cases); dielectric constant κ 3% low and 37% (76 cases); Tauc gap 13% low and 23% (31 cases, and 1 with no value). Over amorphous materials of all sorts, they were 1% high and 2% for 50 bond lengths, and 1% high and 13% for 53 coordination numbers. No formation energy or thermal conductivity was compared.", "properties": {"density": {"bar": "met", "least_change_taken_as_resolved": "12%"}, "Young's modulus": {"bar": "missed, with an error in a change of 21% (23% among films), against a bar of 11% and 64% for predicting no change", "least_change_taken_as_resolved": "26%"}, "refractive index": {"bar": "missed, with an error in a change of 4.1% among films, against a bar of 3.5% and 19% for predicting no change", "least_change_taken_as_resolved": "7%"}, "dielectric constant κ": {"bar": "missed, with an error in a change of 37% (45% among films), against a bar of 15% and 90% for predicting no change", "least_change_taken_as_resolved": "57%"}, "Tauc gap": {"bar": "missed, with an error in a change of 23%, against a bar of 9% and 39% for predicting no change", "least_change_taken_as_resolved": "26%"}, "mean bond length": {"bar": "missed, with an error in a change of 2.7% among films, against a bar of 2% and 22% for predicting no change", "least_change_taken_as_resolved": "4%"}, "mean coordination number": {"bar": "missed, with an error in a change of 13% (15% among films), against a bar of 10% and 69% for predicting no change", "least_change_taken_as_resolved": "17%"}}}, "atoms_in_the_cell": {"Ba": 3, "Hf": 31, "O": 65}, "density_g_per_cm3": 8.503, "youngs_modulus_gpa": 108.824, "mean_coordination": 6.088, "mean_bond_length_angstrom": 2.157, "formation_energy_ev_per_atom": -3.697, "static_dielectric_constant": 15.742, "refractive_index": 2.007, "tauc_gap_ev": 5.676, "bulk_modulus_gpa": 90.738, "shear_modulus_gpa": 41.852, "electronic_dielectric_constant": 3.92, "hse06_gap_between_levels_at_gamma_ev": 5.541, "failures": [], "structure_from_the_learned_potential": {"cubic_cell_side_angstrom": 11.11, "positions_angstrom": {"Ba": [[4.647, 10.169, 6.49], [5.055, 2.189, 1.967], [9.656, 4.005, 9.914]], "Hf": [[10.636, 6.275, 5.941], [2.13, 10.58, 10.752], [8.553, 3.547, 6.57], [8.182, 0.579, 2.77], [10.144, 0.361, 10.587], [1.408, 5.188, 2.756], [8.15, 9.042, 0.301], [5.522, 3.091, 6.509], [8.052, 0.725, 7.721], [5.765, 7.806, 9.455], [2.68, 4.535, 7.491], [2.086, 1.4, 8.049], [3.61, 7.446, 1.378], [1.676, 7.453, 8.373], [2.719, 4.529, 10.671], [5.218, 10.976, 9.985], [9.394, 8.218, 8.499], [6.395, 8.752, 3.339], [1.235, 9.382, 5.805], [9.626, 7.214, 2.914], [3.079, 10.378, 2.622], [2.934, 2.25, 4.901], [10.406, 1.293, 5.018], [6.678, 5.796, 1.083], [5.994, 3.374, 9.757], [0.618, 2.102, 2.02], [6.877, 6.738, 6.013], [4.542, 5.071, 4.075], [8.91, 4.044, 3.101], [0.519, 7.955, 0.347], [8.994, 9.347, 5.376]], "O": [[2.813, 3.879, 3.656], [3.273, 6.233, 2.897], [8.858, 1.278, 9.428], [4.465, 8.798, 2.674], [10.545, 8.023, 4.696], [4.011, 1.708, 6.624], [9.704, 4.977, 7.253], [6.357, 9.452, 10.673], [6.893, 4.681, 5.951], [2.103, 6.302, 0.482], [4.665, 3.727, 8.295], [7.455, 3.28, 8.327], [0.232, 9.979, 0.3], [10.695, 10.509, 5.608], [5.735, 6.8, 4.329], [0.002, 8.145, 7.213], [2.238, 8.88, 1.29], [10.153, 1.128, 2.942], [3.996, 10.71, 0.582], [2.902, 5.916, 9.053], [7.234, 4.646, 10.696], [8.55, 0.189, 4.735], [8.72, 7.431, 6.61], [5.873, 7.039, 7.62], [7.727, 2.499, 2.502], [0.801, 0.573, 9.448], [2.02, 3.345, 9.172], [1.815, 3.673, 1.168], [4.986, 3.072, 4.542], [1.781, 2.906, 6.6], [9.717, 1.832, 6.923], [10.574, 2.07, 0.405], [0.678, 5.506, 4.539], [4.024, 4.884, 6.048], [7.096, 1.901, 6.254], [4.54, 4.069, 11.088], [1.955, 8.747, 9.894], [0.371, 6.903, 2.212], [1.176, 5.806, 7.151], [8.552, 8.919, 3.332], [8.66, 10.882, 0.958], [2.602, 8.371, 6.894], [5.938, 1.646, 10.667], [7.008, 7.757, 1.649], [1.085, 1.81, 4.145], [5.789, 4.778, 2.463], [8.567, 5.604, 1.832], [6.207, 0.27, 8.268], [9.019, 5.814, 4.361], [3.359, 0.524, 9.317], [10.918, 7.208, 9.626], [9.669, 7.908, 0.94], [10.77, 3.969, 2.483], [9.4, 3.121, 4.787], [3.698, 0.736, 3.796], [1.926, 11.089, 6.667], [1.858, 0.593, 1.504], [6.431, 10.686, 2.859], [9.301, 9.668, 9.837], [7.834, 7.549, 9.691], [8.674, 9.929, 7.353], [4.601, 9.236, 8.911], [2.105, 9.519, 4.087], [5.055, 6.864, 0.041], [6.879, 8.852, 5.335]]}}, "structure_relaxed_by_dft": {"cubic_cell_side_angstrom": 11.091, "positions_angstrom": {"Ba": [[4.628, 10.15, 6.471], [5.046, 2.18, 1.981], [9.669, 4.007, 9.898]], "Hf": [[10.613, 6.265, 5.946], [2.123, 10.572, 10.737], [8.535, 3.537, 6.54], [8.176, 0.566, 2.757], [10.119, 0.363, 10.568], [1.404, 5.177, 2.749], [8.141, 9.016, 0.281], [5.516, 3.081, 6.518], [8.031, 0.727, 7.696], [5.742, 7.784, 9.438], [2.676, 4.531, 7.483], [2.078, 1.397, 8.038], [3.591, 7.438, 1.381], [1.672, 7.446, 8.363], [2.729, 4.528, 10.652], [5.203, 10.953, 9.975], [9.369, 8.198, 8.477], [6.385, 8.729, 3.327], [1.222, 9.357, 5.79], [9.618, 7.203, 2.907], [3.077, 10.358, 2.616], [2.932, 2.245, 4.901], [10.392, 1.292, 5.007], [6.673, 5.778, 1.072], [5.984, 3.355, 9.753], [0.619, 2.103, 2.02], [6.886, 6.724, 5.978], [4.535, 5.064, 4.069], [8.872, 4.045, 3.092], [0.52, 7.949, 0.348], [8.98, 9.339, 5.363]], "O": [[2.81, 3.87, 3.638], [3.266, 6.228, 2.902], [8.833, 1.281, 9.405], [4.457, 8.781, 2.66], [10.532, 8.011, 4.692], [3.998, 1.705, 6.633], [9.664, 4.979, 7.252], [6.342, 9.427, 10.641], [6.878, 4.671, 5.92], [2.098, 6.296, 0.475], [4.644, 3.725, 8.298], [7.396, 3.243, 8.28], [0.226, 9.972, 0.308], [10.672, 10.493, 5.609], [5.709, 6.802, 4.317], [0.005, 8.142, 7.205], [2.227, 8.875, 1.288], [10.145, 1.108, 2.934], [3.996, 10.682, 0.584], [2.909, 5.915, 9.039], [7.233, 4.632, 10.664], [8.537, 0.194, 4.726], [8.72, 7.42, 6.586], [5.899, 7.016, 7.604], [7.711, 2.484, 2.496], [0.792, 0.578, 9.431], [2.019, 3.34, 9.167], [1.811, 3.676, 1.162], [4.968, 3.062, 4.55], [1.778, 2.903, 6.591], [9.696, 1.833, 6.91], [10.554, 2.07, 0.408], [0.641, 5.489, 4.524], [4.014, 4.871, 6.041], [7.092, 1.898, 6.216], [4.548, 4.058, 0.006], [1.945, 8.732, 9.885], [0.389, 6.902, 2.215], [1.168, 5.801, 7.142], [8.539, 8.905, 3.326], [8.649, 10.851, 0.945], [2.601, 8.363, 6.88], [5.937, 1.629, 10.67], [7.006, 7.737, 1.639], [1.08, 1.827, 4.131], [5.823, 4.766, 2.488], [8.571, 5.597, 1.808], [6.186, 0.277, 8.25], [8.963, 5.815, 4.354], [3.353, 0.513, 9.3], [10.904, 7.184, 9.609], [9.658, 7.903, 0.951], [10.745, 3.963, 2.491], [9.396, 3.124, 4.769], [3.691, 0.723, 3.811], [1.916, 11.081, 6.633], [1.868, 0.597, 1.5], [6.417, 10.667, 2.846], [9.306, 9.649, 9.809], [7.823, 7.535, 9.682], [8.642, 9.902, 7.344], [4.579, 9.21, 8.892], [2.089, 9.491, 4.068], [5.048, 6.845, 0.056], [6.87, 8.836, 5.321]]}}, "run_times": ["melt and quench on the learned potential PET-MAD-S 1.6 (with VASP's single points, to correct its pressure), 6 runs (99 to 101 atoms): 4,595 to 8,691 s each on 4 vCPUs (AMD EPYC, Intel Xeon).", "r²SCAN+rVV10 relaxation in VASP, 6 runs (99 to 101 atoms): 330 to 682 s each on 16 vCPUs (AMD EPYC, Intel Xeon).", "r²SCAN response to a field in VASP, 4 runs (99 to 101 atoms): 1,057 to 2,703 s each on 16 vCPUs (AMD EPYC, Intel Xeon).", "r²SCAN+rVV10 force constants in VASP, 4 runs (99 to 101 atoms): 780 to 1,183 s each on 16 vCPUs (AMD EPYC, Intel Xeon).", "r²SCAN+rVV10 elastic constants in VASP, 5 runs (99 to 101 atoms): 961 to 1,916 s each on 16 vCPUs (AMD EPYC, Intel Xeon).", "HSE06 levels in VASP, 4 runs (99 to 101 atoms): 208 to 614 s each on 16 vCPUs (AMD EPYC, Intel Xeon).", "r²SCAN optical spectrum in VASP, 4 runs (99 to 101 atoms): 631 to 825 s each on 16 vCPUs (AMD EPYC, Intel Xeon).", "r²SCAN+rVV10 elastic constants in VASP, with no result: 1,614 s on 16 vCPUs (AMD EPYC)."]}